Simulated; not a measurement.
{"formula": "La3RhPd2Sn3", "space_group": "P-62m", "property": "band gap", "method": {"name": "HSE06, without phonons or spin–orbit coupling", "program": "dft", "known_error": "In our tests HSE06 closed several narrow gaps, of up to 0.3 eV, and an optical one of 0.75 eV. A zero can also be false where the real crystal has a lower symmetry."}, "structure": {"cell": {"a": 7.663, "c": 4.194}, "sites": [["La", "3f", 0.413, 0, 0], ["Rh", "1a", 0, 0, 0], ["Pd", "2d", "1/3", "2/3", 0.5], ["Sn", "3g", 0.7567, 0, 0.5]], "relaxed_in": "r²SCAN", "starting_structure": "a calculated one from the Open Quantum Materials Database"}, "values": {"band_gap_eV": 0.0, "band_gap_with_spin_orbit_eV": null}, "ground_state": {"method": "r²SCAN", "program": "dft", "energy_above_hull_meV_per_atom": 0, "band_gap_eV": 0.0, "band_gap_with_spin_orbit_eV": 0.0, "magnetic_order": "none"}, "notes_on_the_results": {"notes": ["HSE06 with spin–orbit coupling wasn't run, since so plain a metal would have no gap with it either."]}, "run_times": {"this_property": ["HSE06 single point with band energies (9 atoms, 112 k-points, bands at 7 k-points): 63 s on 16 vCPUs (AMD EPYC)."]}}